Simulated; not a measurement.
{"material": "amorphous Sn₇₄Zn₂₆ oxide", "nominal_atomic_percent": {"O": 63.5, "Sn": 27.01, "Zn": 9.49}, "how_its_cells_were_made": "The learned potential PET-MAD-S 1.6 cooled 6 melts of about 100 atoms (starting temperature 3200 to 3800 K) at 71 to 85 K/ps, with its pressure corrected to DFT's, to 45% of their starting temperature, and then to 300 K in a few ps. VASP, in r²SCAN+rVV10 without spin, then relaxed each glass's atoms and volume at 0 K. Springs kept the hot anions from pairing. So fast a quench leaves more disorder than a real glass has, and the composition may really crystallise or unmix.", "cell": "Number 4 of 6. One cell's values scatter about the glass's.", "atoms_in_the_cell": {"O": 64, "Sn": 27, "Zn": 10}, "structure": {"method": "A learned potential's quench, last relaxed in r²SCAN+rVV10 by our DFT code.", "cubic_cell_side_angstrom": 10.776, "positions_angstrom": {"O": [[3.18, 0.65, 9.47], [3.67, 3.26, 8.52], [5.21, 0.66, 2.56], [4.55, 8.26, 9.48], [2.16, 4.85, 3.66], [8.32, 1.1, 9.27], [7.74, 2.71, 6.41], [1.0, 9.18, 8.39], [7.37, 9.24, 2.7], [8.56, 4.68, 0.16], [3.66, 9.54, 0.97], [5.62, 0.84, 8.56], [5.22, 3.29, 3.73], [10.43, 2.47, 5.86], [9.21, 8.84, 8.67], [1.37, 3.53, 0.91], [1.33, 3.89, 9.12], [3.49, 5.18, 5.9], [2.09, 1.95, 6.81], [8.94, 0.29, 6.61], [4.53, 8.54, 3.97], [5.96, 4.61, 0.73], [1.82, 7.83, 0.04], [7.41, 1.31, 3.73], [3.9, 0.23, 4.77], [4.16, 5.69, 8.73], [10.38, 5.47, 4.54], [5.72, 7.36, 1.34], [9.42, 3.59, 8.58], [8.57, 7.73, 0.34], [6.27, 5.47, 6.85], [4.17, 7.69, 6.53], [9.72, 2.92, 3.42], [9.9, 2.54, 0.4], [5.21, 5.99, 3.99], [1.64, 6.75, 7.6], [10.48, 6.09, 9.33], [1.45, 2.1, 3.62], [10.19, 0.18, 3.88], [1.33, 0.82, 1.02], [6.67, 3.61, 9.03], [6.83, 2.05, 0.97], [7.82, 6.29, 2.67], [8.94, 6.04, 6.94], [6.78, 8.15, 5.22], [0.57, 1.34, 9.17], [10.04, 8.24, 5.91], [4.94, 2.43, 6.24], [6.67, 8.64, 7.74], [0.13, 5.71, 1.39], [3.81, 10.09, 7.19], [10.38, 8.12, 2.87], [3.99, 2.76, 0.4], [1.75, 7.6, 5.14], [2.91, 7.02, 2.37], [3.41, 5.51, 0.27], [10.62, 9.5, 0.18], [9.09, 0.31, 1.43], [1.83, 9.79, 3.03], [0.93, 4.45, 6.54], [6.38, 0.16, 5.87], [1.23, 10.1, 5.9], [6.85, 6.66, 9.5], [6.57, 10.03, 10.77]], "Sn": [[3.88, 1.39, 7.64], [7.28, 6.12, 0.72], [7.48, 8.65, 9.67], [0.05, 7.94, 9.69], [0.34, 2.67, 7.72], [3.88, 7.5, 0.48], [0.62, 3.72, 4.48], [8.0, 2.79, 10.38], [10.56, 4.49, 10.53], [6.34, 7.57, 3.34], [0.4, 9.15, 4.32], [2.64, 4.88, 7.66], [1.64, 9.57, 1.08], [2.35, 8.68, 7.02], [2.06, 5.27, 1.73], [5.19, 9.36, 5.78], [5.47, 1.51, 4.5], [4.79, 4.17, 9.97], [7.27, 1.04, 7.53], [0.06, 6.36, 6.29], [7.85, 4.45, 7.53], [7.05, 0.26, 1.84], [3.36, 6.58, 4.36], [5.44, 7.01, 8.02], [2.2, 2.12, 10.41], [8.97, 1.48, 4.92], [10.63, 1.55, 2.24]], "Zn": [[9.12, 9.03, 1.76], [9.94, 0.48, 10.23], [5.22, 4.41, 5.36], [9.74, 6.27, 2.88], [2.09, 0.96, 5.08], [3.85, 10.09, 2.94], [10.31, 9.9, 7.27], [5.34, 3.03, 1.88], [4.73, 10.3, 9.98], [8.15, 7.85, 6.5]]}}, "density": {"method": "The volume that VASP's r²SCAN+rVV10 gave after the learned potential's quench.", "known_error": "It was 4% from the measured density (root mean square) in 45 oxide glasses and dense films.", "g_per_cm3": 6.48}, "thermal_conductivity": {"method": "Calculated by the harmonic theory of Allen and Feldman, in r²SCAN+rVV10 without spin, by our plane-wave PAW DFT code. That relaxed the cell's atoms again at its volume, to 0.003 eV/Å, and found its force constants by perturbation theory, at 500 eV and Γ. They were interpolated to 4×4×4 wavevectors, with the long-ranged forces of the Born charges. A mode's diffusivity sums its couplings to the others by the heat flux, and we gave that sum's delta function a Gaussian's standard deviation of 1.1 meV, which is four spacings of the lower half of the modes. The modes have Bose–Einstein statistics, and the structure is frozen at every temperature. Anharmonicity, the long free paths of sound waves, any electrons' heat and a film's interfaces are left out.", "known_error": "It usually reads low, and it failed its check on films. For about 55 bulk oxide glasses at room temperature, it gave a median 0.8 of the measured value, and 0.65 to 1.1 for eight in ten. About a quarter of those were measured as diffusivities, which we multiplied by our own heat capacities. For 19 oxide and nitride films the median was 0.8 too, but that range was 0.5 to 1.6, and it predicted the changes between one laboratory's films no better than assuming none. In–Zn and In–Ga–Zn oxides read 0.45 to 0.75, and no oxide of Hf or Zr could be checked. Other temperatures are nearly unchecked, and the cold values can be much lower still, as Si₃N₄'s was at 100 K.", "at_300_k_w_per_m_k": 0.864, "along_x_y_and_z_at_300_k_w_per_m_k": [0.897, 0.822, 0.871], "by_temperature_w_per_m_k": {"100 K": 0.462, "150 K": 0.62, "200 K": 0.731, "250 K": 0.809, "300 K": 0.864, "400 K": 0.93, "500 K": 0.967, "600 K": 0.988}}, "dielectric_response": {"method": "Perturbation theory in r²SCAN+rVV10 by our DFT code, on a shifted 2×2×2 mesh, with the ions' part from the harmonic modes at Γ. One soft mode can dominate that part in a cell.", "known_error": "These weren't themselves checked against measurements. In 356 oxide cells both constants were a median 2% above those of a method in VASP, whose static constant erred by about 25% against measured oxides. That one was 1.6 to 1.8 times too high for five of nine films with much La or Zr, and only 0.4 to 0.6 of the four highest measured constants, those of Nb₂O₅, SrTa₂O₆, LaLuO₃ and a bismuth borate.", "electronic_dielectric_constant": 4.32, "static_dielectric_constant": 14.6, "mean_born_charges_e": {"O": -2.08, "Sn": 4.08, "Zn": 2.29}}, "run_times": ["r²SCAN+rVV10 relaxation, perturbation theory with a field and Allen–Feldman sums in our DFT code (101 atoms): 826 s on 16 vCPUs (AMD EPYC)."]}